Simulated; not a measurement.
{"formula": "La2SiO5", "space_group": "C2/c", "property": "point defect", "of": {"defect": "Pm on La's site", "site": ["La", "8f", 0.1461, 0.1235, 0.8313]}, "method": {"name": "r²SCAN supercell at one k-point, searched from several starting structures in PBEsol, corrected for its size, and set against HSE06's band edges, with the 4f electrons of Pm held in the core, as many as Pm³⁺ has", "program": "VASP 6.6.1, with our DFT code for the band edges and the permittivity, and pydefect 0.10.1 for the correction", "known_error": "This sort of defect wasn't checked systematically, but donors' levels deeper than 0.1 eV were 0.4 eV from measured ones on average, and anion vacancies' 0.6 eV; any level at which the 4f shell of Pm gains or loses an electron is missing, and so is any charge that needs one, and localised holes were up to 0.8 eV too deep; formation energies were 0.5 eV off for Schottky and Frenkel pairs, nearly all in halides, and a like calculation of neutral oxygen vacancies was 0.8 eV off."}, "notes": ["The remaining notes are on the crystal's structure and ground state.", "The gap in r²SCAN is typically 20 to 30% too narrow, by our tests."], "caution": "Some of these results are doubtful; see the notes after them.", "values": {"host_band_gap_eV": 6.28, "stable_charges": null, "transition_levels": [{"charges": "+3/+2", "above_valence_band_eV": null, "below_conduction_band_eV": null}, {"charges": "+2/+1", "above_valence_band_eV": null, "below_conduction_band_eV": null}, {"charges": "+1/0", "above_valence_band_eV": null, "below_conduction_band_eV": null}], "formation_energy_with_fermi_level_at_valence_band_top_eV": {"+3": -2.52, "+2": null, "+1": null, "0": 0.03}, "formation_energy_with_fermi_level_in_mid_gap_eV": 0.03, "growth_for_these_energies": {"favours_the_defect": "most", "chemical_potentials_from_elements_at_0_K_eV": {"Pm": -7.8, "La": -7.8}, "in_equilibrium_with": ["solid Pm₂SiO₅ (structure by analogy)"]}, "unpaired_electrons_outside_4f_shells": {"+3": 1, "+2": 0, "+1": 1, "0": 0}}, "structure": {"cell": {"a": 14.846, "b": 7.052, "c": 11.072, "beta": 121.6}, "sites": [["La", "8f", 0.0369, 0.2495, 0.4628], ["La", "8f", 0.1461, 0.1235, 0.8313], ["Si", "8f", 0.1787, 0.4153, 0.3126], ["O", "8f", 0.0167, 0.0891, 0.8947], ["O", "8f", 0.0964, 0.5143, 0.1589], ["O", "8f", 0.118, 0.2203, 0.3124], ["O", "8f", 0.1913, 0.4448, 0.9386], ["O", "8f", 0.2067, 0.13, 0.6649]], "relaxed_in": "r²SCAN", "starting_structure": "a calculated one from the Alexandria database"}, "ground_state": {"method": "r²SCAN", "program": "our DFT code", "energy_above_hull_meV_per_atom": 23, "magnetic_order": "none"}, "notes_on_the_results": {"notes": ["Charges from +4 to −2 were calculated, in a supercell of 96 atoms whose images lie 11.1 Å apart. There, at one mean-value k-point, away from Γ, VASP relaxed 23 defect structures with PBEsol, and then, with r²SCAN, the best at each charge that the defect held. A relaxation stops, often at its first step in the second functional, once it is predicted to gain under 4 meV more in the first or 8 meV in the second, and that gain is counted. One that runs out of steps may have up to 50 meV left. The size correction (after Kumagai and Oba) uses a static permittivity of 13 to 22 by axis. Of two sites it is on the one that is lowest at a charge of 0, by 0.11 eV in PBEsol. Its other charges were started only there, and on another site its levels may differ.", "Aligned by the mean electrostatic potential, HSE06's valence-band top lies 0.73 eV below r²SCAN's, and its conduction-band bottom 0.41 eV above r²SCAN's, whose gap is 5.15 eV with the supercell's settings. Unless it is said below, a deep level stays put while those edges move, so its depth changes by that edge's shift.", "At a charge of 0, it has 6 O at 2.32 to 2.40 Å, where La had 6 O at 2.38 to 2.48 Å. At a charge of +3, with one unpaired electron and 93% of the atoms' spin on two O, it has 7 O at 2.25 to 2.64 Å, where La had 6 O at 2.38 to 2.48 Å, and lies 0.8 Å off the site, and 2 O atoms have moved 0.8 to 0.9 Å off their sites, and two O have formed a bond of 1.35 Å. At a charge of +1 the defect has the localised hole. It is shared by two O, which close from 2.92 to 2.50 Å and hold 43% and 39% of its orbital.", "The following capture's numbers are only for information, and aren't settled, since the energy of one of its two charges isn't. At a charge of +1 the defect can capture an electron from the conduction-band bottom, which frees 5.34 eV. The atoms then move, by 4.6 amu^½ Å in mass-weighted distance, and give 1.48 eV to phonons, so the emission peaks at 3.86 eV. Of that relaxation, 0.37 eV is the correction for the cell's size, mostly for the ions' polarisation beyond it. The motion and its forces are only those within the cell. By the forces that set off that motion, the phonons' mean energy is 47 meV, and so the Huang–Rhys factor is 31. That makes the band 0.62 eV wide at half its height in the cold, and 0.73 eV at 300 K. The two states' parabolas cross 2.5 eV up, which is the classical barrier to capture without light. Any error in HSE06's gap passes into these energies.", "The 4f electrons of Pm are held in the core, so any band edge, level or trapping that they would bring is left out. Much of the conduction-band bottom lies on La, whose 4f levels r²SCAN misplaces, so the defect's levels are less sure than usual.", "The closed shell at a charge of +2 came out unstable beside a stable open one, from whose structure it wasn't started. So a lower form or spin of it may have been missed, and its energy and levels aren't settled. A hole traps itself beside it by 0.94 eV, and in the perfect crystal by 0.94 eV, so the defect hardly binds it, and the energy and levels at a charge of +1 aren't counted.", "These numbers aren't settled, and are only for information. The charges that came out stable are +3, +1 and 0. With the Fermi level at the valence-band top, the formation energy came out at −1.61 eV at a charge of +2 and −0.91 eV at +1. A localised carrier's energy is from an orbital of the distorted cell without it, and moves with its band edge from r²SCAN to HSE06. Counted from the valence-band top, the runs put the level (+3/+1) at 0.80 eV and the level (+1/0) at 0.94 eV.", "O₂ is taken as no richer than at 1000 K and 1 bar, and all else is at 0 K. With the Fermi level less than 0.84 eV above the valence-band top its energy is below zero, so it would form until it had pushed the Fermi level back.", "Its structure at a charge of +2 isn't described here, and may differ by bonds that are broken or made. An electron that might trap itself beside it wasn't sought. Only the nearest neighbours are listed, so longer bonds may be left out. HSE06 often makes so wide a gap too narrow, by a few tenths of an eV or, in the widest, by over 2 eV, so levels may lie further from one edge or both than is given, and one just inside the true gap may be missed. The edges' error also passes into the formation energies of charged states, and of those with a shallow or localised carrier.", "The remaining notes are on the crystal's structure and ground state.", "The crystal lies 23 meV per atom above another structure of this formula, one from the Materials Project in space group P2_1/c."]}, "run_times": {"this_property": ["Our DFT code, r²SCAN single point (32 atoms, 24 k-points): 18 s on 4 vCPUs (AMD EPYC).", "Our DFT code, HSE06 single point with band energies (32 atoms, 12 k-points, bands at 1 k-point): 3.1 min on 16 vCPUs (AMD EPYC).", "Our DFT code, r²SCAN single point with band energies (32 atoms, 45 k-points, bands at 4 k-points): 12 s on 16 vCPUs (AMD EPYC).", "Our DFT code, r²SCAN DFPT Γ-point phonons, permittivity and Born charges with their ground state (32 atoms, 24 k-points, further k-points of its own for the field's response): 1.7 min on 16 vCPUs (AMD EPYC).", "pydefect, finite-size charge corrections, 28 runs: 2 to 5 s each on 4 vCPUs, summing to 77 s.", "Its runs, timed or not, include those on the perfect crystal, and any on an element, but not those behind its hull of competing phases."]}}